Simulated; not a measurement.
{"formula": "Ga4Al", "space_group": "P4/mmm", "property": "relaxed structure and formation energy", "method": {"name": "r²SCAN", "program": "dft", "known_error": "On alloys and other crystals with few anions or none in our tests, it missed measured formation enthalpies by 0.05 eV per atom and volumes by 1.5% on average. Its competing phases and elements may have used any of our builds. Put on one zero, their energies agreed within 0.13 meV per atom in nine of ten, but about one magnetic run in fifty ended in another state."}, "notes": ["The hull is built from a list of measured and predicted phases of these elements, in the same method. Most of those were relaxed by a learned potential and then loosely by DFT, which in a few left the potential's cell as it was.", "The states at the Fermi level are averaged over about 0.1 eV.", "The formation energy is relative to α-Ga and fcc Al."], "values": {"formation_energy_eV_per_atom": 0.094, "energy_above_hull_meV_per_atom": 94, "cohesive_energy_eV_per_atom": 2.9, "band_gap_eV": 0.0, "states_at_fermi_level_per_eV_per_atom": 0.38, "unenhanced_sommerfeld_coefficient_mJ_per_K2_per_mol_of_atoms": 0.89, "density_g_per_cm3": 5.31, "volume_Å3_per_atom": 19.12, "magnetic_order": "none", "dimensions_of_bonding": 3, "is_polar": false, "nearest_neighbours_Å": {"Ga–Ga": 2.6, "Ga–Al": 2.72}, "neighbours": {"Ga": "6 Ga (2 at 2.60, 2 at 2.72 and 2 at 3.33 Å) and 2 Al at 2.72 Å", "Al": "8 Ga at 2.72 Å and 2 Al at 2.72 Å"}, "lowest_mixture_of_other_formulas": [{"formula": "Ga", "share_of_atoms": 0.8}, {"formula": "Al", "share_of_atoms": 0.2}], "energy_above_that_mixture_meV_per_atom": 94}, "structure": {"cell": {"a": 5.93, "c": 2.719}, "sites": [["Ga", "4j", 0.2805, 0.2805, 0], ["Al", "1b", 0, 0, 0.5]], "relaxed_in": "r²SCAN", "before_relaxation": {"source": "a calculated one from the Alexandria database", "space_group": "P4/mcc", "cell": {"a": 6.108, "c": 5.068}, "sites": [["Ga", "8m", 0.1968, 0.3684, 0], ["Al", "2a", 0, 0, 0.25]]}}, "notes_on_the_results": {"notes": ["DFT reaches this structure both by itself and after a learned potential has taken the relaxation's first steps. No distortion of lower symmetry was looked for, except any that an order of spins or orbitals brings, so the crystal may be unstable against one.", "The crystal's relaxation began in space group P4/mcc with 10 atoms in the primitive cell, and ended within 0.03 Å of the higher symmetry of space group P4/mmm.", "No other structure of this formula was found to lie lower.", "No moments survive from a start with parallel spins."]}, "run_times": {"relaxation_and_ground_state": ["The learned potential PET-MAD, first guess at the structure, which DFT may not use (10 atoms): 12 s on 4 vCPUs (AMD EPYC).", "r²SCAN single point, 9 runs: from 4 s (5 atoms, 350 k-points, light settings) to 15 s (10 atoms, 180 k-points, spin-polarised, light settings) on 4 vCPUs, summing to 88 s.", "r²SCAN relaxation, 5 runs: from 13 s (5 atoms, 400 k-points, 8 steps) to 82 s (10 atoms, 200 k-points, 18 steps) on 4 vCPUs, summing to 3.4 min.", "r²SCAN relaxation (10 atoms, 432 k-points, 5 steps): 13 s on 16 vCPUs (AMD EPYC).", "r²SCAN single point with band energies (5 atoms, 448 k-points, bands at 228 k-points): 14 s on 4 vCPUs (AMD EPYC).", "Together these used 25 vCPU-minutes."]}}